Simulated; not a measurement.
{"formula": "RbFeSi3O8", "space_group": "P-1", "property": "magnetic ground state among collinear orders", "method": {"name": "r²SCAN+U (U = 2.5 eV on Fe)", "program": "dft", "known_error": "On oxides and halides with a U in our tests, it told rightly whether a magnet has a net moment or is an antiferromagnet in 158 of 184, missed measured ordered moments by 0.3 μB on average, and gave an order to 10 of 11 that really have none. Its competing phases and elements may have used any of our builds. Put on one zero, their energies agreed within 0.13 meV per atom in nine of ten, but about one magnetic run in fifty ended in another state."}, "notes": ["The moments are spins alone, and a site's is that within a sphere whose radius is about 0.4 of its atom's shortest bond.", "A label such as O1 counts that element's sites, in the structure's order.", "In our tests on oxides, the gap in r²SCAN with a U missed measured ones by 0.5 eV on average, and was about as often too wide as too narrow."], "caution": "Some of these results are doubtful; see the notes after them.", "values": {"magnetic_order": "antiferromagnetic", "kind_of_order_is_decided_in_this_method": true, "net_moment_μB_per_formula_unit": 0.0, "site_moments_μB": {"Fe": [3.84, -3.84], "O1": [0.11, -0.11], "O2": [0.12, -0.12], "O3": [0.13, -0.13], "O7": [0.13, -0.13]}, "list_of_orders": [{"order": "spins opposed in all of the Fe–Fe pairs at 4.44 Å, all at 4.87 Å, all at 5.91 Å and none at 6.60 Å", "energy_meV_per_magnetic_atom": -6.5}, {"order": "spins opposed in all of the Fe–Fe pairs at 4.44 Å, all at 4.87 Å, none at 5.91 Å and all at 6.60 Å", "energy_meV_per_magnetic_atom": -6.5}, {"order": "spins opposed in all of the Fe–Fe pairs at 4.44 Å, all at 4.87 Å, none at 5.91 Å and none at 6.60 Å", "energy_meV_per_magnetic_atom": -6.4}, {"order": "spins opposed in none of the Fe–Fe pairs at 4.44 Å, all at 4.87 Å, all at 5.91 Å and none at 6.60 Å", "energy_meV_per_magnetic_atom": -6.4}, {"order": "the ground state's order (spins opposed in all of the Fe–Fe pairs at 4.44 Å, all at 4.87 Å, all at 5.91 Å and all at 6.60 Å)", "energy_meV_per_magnetic_atom": -6.3}, {"order": "parallel spins", "energy_meV_per_magnetic_atom": 0}]}, "structure": {"cell": {"a": 7.414, "b": 7.754, "c": 8.174, "alpha": 111.39, "beta": 104.67, "gamma": 104.43}, "sites": [["Rb", "2i", 0.1398, 0.2941, 0.2821], ["Fe", "2i", 0.208, 0.8137, 0.201], ["Si", "2i", 0.2441, 0.1942, 0.8287], ["Si", "2i", 0.3343, 0.5932, 0.8411], ["Si", "2i", 0.3522, 0.8283, 0.6067], ["O", "2i", 0.0343, 0.1449, 0.8561], ["O", "2i", 0.2051, 0.6484, 0.967], ["O", "2i", 0.2554, 0.7171, 0.3782], ["O", "2i", 0.2501, -0.0122, 0.6873], ["O", "2i", 0.2782, 0.3516, 0.7398], ["O", "2i", 0.2806, 0.6495, 0.6665], ["O", "2i", 0.4065, 0.0683, 0.3037], ["O", "2i", 0.4239, 0.2938, 0.0374]], "relaxed_in": "r²SCAN+U (U = 2.5 eV on Fe)", "starting_structure": "a guess, made by putting other elements into another crystal's structure, and relaxing or resizing it with learned potentials"}, "ground_state": {"method": "r²SCAN+U", "program": "dft", "energy_above_hull_meV_per_atom": 0}, "notes_on_the_results": {"notes": ["By their coarse meshes of k-points, the list's energies can be several meV off.", "Spins are opposed in all of the Fe–Fe pairs at 4.44 Å and in all at 4.87 Å. The spins form alternating (001) layers, 2.8 to 4.2 Å apart.", "This is the lowest state found from 17 collinear starts. The list's distances and energies, per Fe, are from rougher runs with fewer k-points, on the structure relaxed from parallel spins. With the full k-points, and relaxed only where that promised a gain, this state lies 6.3 meV per Fe below parallel spins. Relaxing this order promised next to no gain, so its structure is the one to which the parallel start relaxed. The order that is lowest in the list has no final run to set against this one, so the pattern of the opposed spins is in doubt. The list leaves out further states, from −6.4 up."]}}